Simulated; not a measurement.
{"formula": "Sr5Zn2Ga5", "space_group": "C2/m", "property": "relaxed structure and formation energy", "method": {"name": "r²SCAN", "program": "dft", "known_error": "On alloys and other crystals with few anions or none in our tests, it missed measured formation enthalpies by 0.05 eV per atom and volumes by 1.5% on average. Its competing phases and elements may have used any of our builds. Put on one zero, their energies agreed within 0.13 meV per atom in nine of ten, but about one magnetic run in fifty ended in another state."}, "notes": ["A learned potential took the relaxation's first steps, and DFT finished it. No distortion of lower symmetry was looked for, except any that an order of spins or orbitals brings, so the crystal may be unstable against one.", "The hull is built from a list of measured and predicted phases of these elements, in the same method. Most of those were relaxed by a learned potential and then loosely by DFT, which in a few left the potential's cell as it was.", "The states at the Fermi level are averaged over about 0.1 eV.", "A label such as Sr1 counts that element's sites, in the structure's order.", "The formation energy is relative to fcc Sr (ferromagnetic in r²SCAN, unlike the real metal; the moments lower that metal by about 8 meV per Sr atom), hcp Zn and α-Ga.", "Our list of phases has no other structure of this formula, so none was compared."], "caution": "Some of these results are doubtful; see the notes after them.", "structure": {"cell": {"a": 16.18, "b": 4.338, "c": 12.065, "beta": 126.88}, "sites": [["Sr", "2a", 0, 0, 0], ["Sr", "4i", 0.3043, 0, 0.4129], ["Sr", "4i", 0.3701, 0, 0.1718], ["Zn", "4i", 0.395, 0, 0.7367], ["Ga", "2c", 0, 0, 0.5], ["Ga", "4i", 0.0626, 0, 0.3349], ["Ga", "4i", 0.3012, 0, 0.8486]], "relaxed_in": "r²SCAN", "before_relaxation": {"source": "a calculated one from the Alexandria database", "space_group": "C2/m", "cell": {"a": 16.3, "b": 4.374, "c": 12.276, "beta": 127.88}, "sites": [["Sr", "2a", 0, 0, 0], ["Sr", "4i", 0.3056, 0, 0.414], ["Sr", "4i", 0.3681, 0, 0.1691], ["Zn", "4i", 0.395, 0, 0.7389], ["Ga", "2c", 0, 0, 0.5], ["Ga", "4i", 0.0612, 0, 0.3337], ["Ga", "4i", 0.2993, 0, 0.8492]]}}, "values": {"formation_energy_eV_per_atom": -0.352, "energy_above_hull_meV_per_atom": 112, "cohesive_energy_eV_per_atom": 2.53, "band_gap_eV": 0.0, "states_at_fermi_level_per_eV_per_atom": 0.62, "unenhanced_sommerfeld_coefficient_mJ_per_K2_per_mol_of_atoms": 1.45, "density_g_per_cm3": 4.5, "volume_Å3_per_atom": 28.22, "magnetic_order": "ferromagnetic", "kind_of_order_is_decided_in_this_method": true, "net_moment_μB_per_formula_unit": 1.29, "dimensions_of_bonding": 3, "is_polar": false, "nearest_neighbours_Å": {"Zn–Ga": 2.57, "Ga–Ga": 2.72, "Sr–Zn": 3.25}, "neighbours": {"Sr1": "4 Zn at 3.35 Å and 6 Ga (4 at 3.37 and 2 at 3.53 Å)", "Sr2": "3 Zn (1 at 3.25 and 2 at 3.37 Å), 7 Ga at 3.28 to 3.44 Å and 1 Sr at 3.65 Å", "Sr3": "1 Zn at 3.26 Å, 7 Ga (5 at 3.30 to 3.41 and 2 at 3.85 Å) and 7 Sr (1 at 3.65 and 6 at 4.20 to 4.34 Å)", "Zn": "3 Ga (1 at 2.57 and 2 at 2.58 Å) and 6 Sr at 3.25 to 3.37 Å", "Ga1": "2 Ga at 2.72 Å (180° apart) and 8 Sr (4 at 3.44 and 4 at 3.85 Å)", "Ga2": "2 Zn at 2.58 Å, 1 Ga at 2.72 Å and 6 Sr at 3.28 to 3.53 Å", "Ga3": "1 Zn at 2.57 Å and 7 Sr at 3.33 to 3.41 Å"}, "lowest_mixture_of_other_formulas": [{"formula": "SrZnGa", "space_group": "Imm2", "share_of_atoms": 0.5, "formation_energy_eV_per_atom": -0.426, "structure_is_from": "OQMD"}, {"formula": "Sr8Ga7", "space_group": "P2_13", "share_of_atoms": 0.417, "formation_energy_eV_per_atom": -0.481, "structure_is_from": "the Materials Project"}, {"formula": "SrGa2", "space_group": "P6/mmm", "share_of_atoms": 0.083, "formation_energy_eV_per_atom": -0.602, "structure_is_from": "the Materials Project"}], "energy_above_that_mixture_meV_per_atom": 112}, "notes_on_the_results": {"notes": ["DFT often gives a metal weak moments that the real one lacks, so this one's may not be real."]}, "run_times": {"relaxation_and_ground_state": ["The learned potential PET-MAD, first guess at the structure, which DFT may not use (12 atoms): 8 s on 4 vCPUs (Intel Xeon).", "r²SCAN single point, 2 runs (12 atoms): 31 s (108 k-points, light settings) and 42 s (36 k-points, spin-polarised) on 4 vCPUs (Intel Xeon).", "r²SCAN single point, 11 runs: from 13 s (12 atoms, 108 k-points, spin-polarised, light settings) to 74 s (24 atoms, 72 k-points, spin-polarised, light settings) on 16 vCPUs, summing to 6.3 min.", "r²SCAN relaxation, 3 runs (12 atoms): from 28 s (120 k-points, spin-polarised, 4 steps) to 61 s (300 k-points, 5 steps) on 16 vCPUs (Intel Xeon), summing to 1.9 min.", "r²SCAN single point with band energies (12 atoms, 300 k-points, bands at 180 k-points, spin-polarised): 92 s on 16 vCPUs (Intel Xeon).", "Together these used 2.7 vCPU-hours."]}}